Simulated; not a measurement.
{"formula": "MgZnSn2As4", "space_group": "I-4", "property": "point defect", "of": {"defect": "C on As's site"}, "method": {"name": "r²SCAN+rVV10 supercell at one k-point, searched from several starting structures in PBEsol, corrected for its size, and set against HSE06's band edges", "program": "VASP 6.6.1, with our DFT code for the band edges and the permittivity, and pydefect 0.10.1 for the correction", "known_error": "Twenty-four acceptors' levels were 0.26 eV from measured ones on average, and mostly too deep; formation energies were 0.5 eV off for Schottky and Frenkel pairs, nearly all in halides, and a like calculation of neutral oxygen vacancies was 0.8 eV off."}, "notes": ["Charges from +1 to −1 were calculated, in a supercell of 48 atoms whose images lie 11.1 Å apart. There, at one mean-value k-point, away from Γ, VASP relaxed eight defect structures with PBEsol, and then, with r²SCAN+rVV10, the best at each charge that the defect held. A relaxation stops, often at its first step in the second functional, once it is predicted to gain under 4 meV more in the first or 8 meV in the second, and that gain is counted. One that runs out of steps may have up to 50 meV left. The size correction (after Kumagai and Oba) uses a static permittivity of 13.6 to 14.1 by axis.", "Only the nearest neighbours are listed, so longer bonds may be left out."], "caution": "Some of these results are doubtful; see the notes after them.", "structure": {"cell": {"a": 5.942, "c": 11.848}, "sites": [["Mg", "2a", 0, 0, 0], ["Zn", "2c", 0, 0.5, 0.25], ["Sn", "2b", 0, 0, 0.5], ["Sn", "2d", 0, 0.5, 0.75], ["As", "8g", 0.2376, 0.2593, 0.1288]], "relaxed_in": "r²SCAN+rVV10", "starting_structure": "a calculated one from the Open Quantum Materials Database"}, "values": {"host_band_gap_eV": 0.97, "stable_charges": [0, -1], "transition_levels": [{"charges": "0/-1", "above_valence_band_eV": 0.02, "below_conduction_band_eV": 0.95, "kind": "shallow acceptor"}], "formation_energy_with_fermi_level_at_valence_band_top_eV": {"0": 3.18, "-1": 3.2}, "formation_energy_with_fermi_level_in_mid_gap_eV": 2.71, "growth_for_these_energies": {"favours_the_defect": "most", "chemical_potentials_from_elements_at_0_K_eV": {"C": 0.0, "As": -0.23}, "in_equilibrium_with": ["the phases into which the crystal would decompose, in its place", "elemental C", "elemental Sn", "solid ZnSnAs₂ from the Materials Project", "solid Mg₃As₂ from the Materials Project"]}}, "ground_state": {"method": "r²SCAN+rVV10", "program": "our DFT code", "energy_above_hull_meV_per_atom": 8, "magnetic_order": "none"}, "notes_on_the_results": {"notes": ["Aligned by the mean electrostatic potential, HSE06's valence-band top lies 0.18 eV below r²SCAN+rVV10's, and its conduction-band bottom 0.17 eV above r²SCAN+rVV10's, whose gap is 0.62 eV with the supercell's settings. These values leave out spin–orbit coupling, which narrows the ground state's gap by 0.08 eV. Unless it is said below, a deep level stays put while those edges move, so its depth changes by that edge's shift.", "The level (0/−1) is shallow: no deeper state of its hole was found by a search that began in PBEsol, and a hydrogen-like model with a calculated band mass of 0.33 free-electron masses binds it by roughly 0.023 eV.", "At a charge of −1, it has 1 Zn at 2.04 Å, 1 Mg at 2.18 Å and 2 Sn at 2.18 Å, where As had 1 Zn at 2.47 Å, 1 Mg at 2.59 Å and 2 Sn at 2.61 Å.", "These energies put the crystal 8 meV per atom above its competing phases of other formulas, which is within the functional's error, so it is taken as level with them, which narrows the chemical potentials' range or fixes them.", "With the Fermi level at the valence-band top, the formation energy is 5.44 eV at a charge of +1. By these runs that charge is never stable, and in a larger cell the defect may not keep it.", "The remaining notes are on the crystal's structure and ground state.", "At its size, the gap in r²SCAN+rVV10 is typically 20 to 40% too narrow, by our tests, and can be under half the real one."]}, "run_times": {"this_property": ["Our DFT code, r²SCAN single point, 2 runs (8 atoms): 8 s (4×4×4 k-mesh) and 13 s (200 k-points) on 4 vCPUs.", "Our DFT code, r²SCAN single point with band energies, 3 runs (8 atoms): from 9 s (5×5×5 k-mesh, bands at 4 k-points) to 29 s (128 k-points, bands at 97 k-points) on 4 vCPUs (AMD EPYC), summing to 49 s.", "Our DFT code, HSE06 single point with band energies (8 atoms, 75 k-points, bands at 1 k-point): 51 s on 16 vCPUs (AMD EPYC).", "Our DFT code, r²SCAN DFPT Γ-point phonons, permittivity and Born charges with their ground state (8 atoms, 200 k-points, further k-points of its own for the field's response): 2.3 min on 16 vCPUs (AMD EPYC).", "pydefect, finite-size charge corrections, 7 runs: 2 s each on 4 vCPUs (AMD EPYC), summing to 14 s.", "Its runs, timed or not, include those on the perfect crystal, and any on an element, but not those behind its hull of competing phases."]}}